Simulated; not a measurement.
{"formula": "CaZnOS", "space_group": "P6_3mc", "property": "Bader charges", "method": {"name": "r²SCAN, with Bader's analysis of the density", "program": "our DFT code", "known_error": "In our tests on over 100 crystals, our DFT code's and VASP's mean charges of an element differed by 0.01 e in the median, and by about 0.3 e at most, in perchlorates, where our DFT code's match a calculation with all the electrons."}, "notes": ["A Bader charge is not an oxidation state: in a salt it's usually smaller, and in an alloy it also counts how the atoms share the space.", "Our own script averages the atoms' charges, and gives any maximum of the density on a bond between two like atoms of a non-metal or metalloid to those atoms.", "The remaining notes are on the crystal's structure and ground state.", "The gap in r²SCAN is typically 20 to 30% too narrow, by our tests."], "values": {"mean_charges_e": {"Ca": 1.57, "Zn": 1.03, "O": -1.42, "S": -1.17}, "mean_basin_volumes_Å3": {"Ca": 12.8, "Zn": 12.4, "O": 17.2, "S": 26.6}}, "structure": {"cell": {"a": 3.75, "c": 11.332}, "sites": [["Ca", "2b", "1/3", "2/3", 0], ["Zn", "2a", 0, 0, 0.229], ["O", "2a", 0, 0, 0.0616], ["S", "2b", "1/3", "2/3", 0.3107]], "relaxed_in": "r²SCAN", "starting_structure": "a calculated one from the Materials Project"}, "ground_state": {"method": "r²SCAN", "program": "our DFT code", "energy_above_hull_meV_per_atom": 5, "magnetic_order": "none"}, "run_times": {"this_property": ["Our DFT code, r²SCAN single point with Bader charges (8 atoms, 400 k-points): 7 s on 4 vCPUs (AMD EPYC)."]}}